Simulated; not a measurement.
{"formula": "Ba3ScNp2O9", "space_group": "Cm", "property": "phonon spectrum", "method": {"name": "harmonic phonons by finite displacements in r²SCAN", "program": "The DFT code for the forces and phonopy 4.13 for the interpolation, with our own scripts for the force constants and sums", "known_error": "Our tests against measurement had no spectrum whose electrons changed their state."}, "notes": ["Wavevectors q are in the reciprocal axes of the conventional cell.", "The vibrations are calculated without spin–orbit coupling, which can shift them with such heavy atoms.", "We haven't tested the vibrations of any compound of Np, Pu, Am or Cm against measurement.", "The remaining notes are on the crystal's structure and ground state.", "A partly filled 5f shell has several states in r²SCAN, and a calculation can end in one that is up to 0.1 eV per atom above the lowest, with another gap and another ranking of the magnetic orders. An order of the 5f electrons can distort a crystal far more here than it really does: in our tests it strained a cubic one by 3.5%.", "The ground state's moments on neptunium are the spins alone, without the orbital moments that spin–orbit coupling brings. The real moments on neptunium, and their order, may be quite different, or they may vanish.", "r²SCAN puts the filled 5f levels of neptunium too high and the empty ones too low, so the real gap may be much wider than r²SCAN's, as it was by 1.5 to 2 eV in our tests of three dioxides.", "r²SCAN can choose the wrong magnetic order, or give one to a crystal that really has none."], "caution": "Some of these results are doubtful; see the notes after them.", "structure": {"cell": {"a": 10.546, "b": 6.072, "c": 7.482, "beta": 90.35}, "sites": [["Ba", "2a", 0, 0, 0], ["Ba", "2a", 0.331, 0, 0.3109], ["Ba", "2a", 0.6644, 0, 0.6558], ["Sc", "2a", 0.6638, 0, 0.1578], ["Np", "2a", 0.0005, 0, 0.4805], ["Np", "2a", 0.3327, 0, 0.8298], ["O", "2a", 0.1846, 0, 0.6385], ["O", "2a", 0.4871, 0, 0.0042], ["O", "2a", 0.8265, 0, 0.3154], ["O", "4b", 0.0823, 0.2547, 0.3131], ["O", "4b", 0.2368, 0.2513, 0.9798], ["O", "4b", 0.4297, 0.2455, 0.6725]], "relaxed_in": "r²SCAN", "starting_structure": "a calculated one from the Alexandria database"}, "values": {"has_imaginary_modes": null, "highest_frequency_cm-1": null, "mean_frequency_cm-1": null, "zero_point_energy_meV_per_atom": null, "vibrational_entropy_J_per_K_mol_atoms": null, "isochoric_heat_capacity_J_per_K_mol_atoms": null}, "ground_state": {"method": "r²SCAN", "program": "dft", "energy_above_hull_meV_per_atom": 22, "magnetic_order": "ferrimagnetic"}, "notes_on_the_results": {"notes": ["The spectrum isn't settled, since shifts of the atoms by about 0.003 Å changed the energy or the moments by more than harmonic forces allow.", "So the following numbers, which the forces give all the same, don't count as values. They may be far off, and show neither that the crystal is stable nor that it would distort. They were found by frozen waves at 6 distinct wavevectors, interpolated by phonopy from a superlattice that is at least 12 Å across. The lowest mode is 149i cm⁻¹ at q = (1/2, 1/2, 1/2).", "At Γ the optical modes are at 18, 36, 48, 57, 60, 63, 66, 69, 74, 78, 80, 88, 90, 95, 103, 172, 173, 176, 185, 195, 202, 218, 219, 238, 261, 268, 276, 285, 286, 308, 311, 341, 352, 357, 382, 460, 470, 483, 487, 513, 720 and 728 cm⁻¹. That is without the field of a longitudinal wave, with which the highest is 729 cm⁻¹. The whole spectrum's top is 748 cm⁻¹.", "On the zone's boundary, where a wave doubles the cell, the lowest mode at each point is 149i cm⁻¹ at q = (1/2, 1/2, 1/2), 122i cm⁻¹ at q = (0, 0, 1/2), 112i cm⁻¹ at q = (1, 0, 1/2), 71i cm⁻¹ at q = (1, 0, 0) and 62i cm⁻¹ at q = (1/2, 1/2, 0).", "With every imaginary mode, which is 4.4% of all, taken as a real one of the same size, the sums over the zone give a mean frequency of 242 cm⁻¹, a zero-point energy of 45.0 meV per atom, and at 298 K an entropy of 30.4 and a heat capacity of 21.6 J/(K·mol of atoms). The lowest gap in the spectrum runs from 446 to 458 cm⁻¹.", "The remaining notes are on the crystal's structure and ground state.", "The crystal's relaxation began in space group P-3m1 with 15 atoms in the primitive cell, and didn't keep that symmetry."]}, "run_times": {"this_property": ["r²SCAN single point, 142 runs (spin-polarised): from 5.2 min (15 atoms, 256 k-points) to 63 min (30 atoms, 128 k-points) on 16 vCPUs, summing to 39 h.", "r²SCAN single point, 88 runs (30 atoms, 128 k-points, spin-polarised): 5.6 to 65 min each on 32 vCPUs, summing to 26 h.", "r²SCAN single point, with its SCF unconverged, 55 runs (30 atoms, 128 k-points, spin-polarised): 10 to 50 min each on 16 vCPUs, summing to 21 h.", "PBEsol+U single point, 4 runs (15 atoms, spin-polarised): from 15 s (18 k-points, light settings) to 65 s (36 k-points) on 4 vCPUs (Intel Xeon), summing to 2.0 min.", "PBEsol+U single point (15 atoms, 144 k-points, spin-polarised): 53 s on 16 vCPUs (Intel Xeon).", "PBEsol+U search for the lowest filling of the orbitals, 2 runs (15 atoms, 16 k-points, spin-polarised, light settings): 25 s to 2.9 min each on 4 vCPUs (Intel Xeon).", "PBEsol+U relaxation (15 atoms, 36 k-points, spin-polarised, 14 steps): 5.3 min on 16 vCPUs (Intel Xeon).", "PBEsol+U single point with band energies, 3 runs (15 atoms, 144 k-points, spin-polarised): from 33 s (bands at 10 k-points) to 63 s (bands at 90 k-points) on 16 vCPUs (Intel Xeon), summing to 2.2 min.", "PBEsol+U DFPT permittivity and Born charges with their ground state (15 atoms, 60 k-points, 144-point k-mesh for the field's response in a reduced basis, spin-polarised): 5.3 min on 16 vCPUs (Intel Xeon).", "phonopy, phonon spectrum and thermal properties from given force constants (15 atoms): 6 s on 4 vCPUs (AMD EPYC).", "Together these used 1811 vCPU-hours."]}}